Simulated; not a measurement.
{"formula": "Ba2PdPt4Sb3", "space_group": "P-4m2", "property": "Bader charges", "method": {"name": "r²SCAN, with Bader's analysis of the density", "program": "our DFT code", "known_error": "In our tests on over 100 crystals, our DFT code's and VASP's mean charges of an element differed by 0.01 e in the median, and by about 0.3 e at most, in perchlorates, where our DFT code's match a calculation with all the electrons."}, "notes": ["Sites are numbered by element in the order of the structure's list, and are given only where an element's atoms differ by 0.05 e or more.", "A Bader charge is not an oxidation state: in a salt it's usually smaller, and in an alloy it also counts how the atoms share the space.", "Our own script averages the atoms' charges, and gives any maximum of the density on a bond between two like atoms of a non-metal or metalloid to those atoms.", "Electrons between the atoms, as in an electride, count as an atom's unless the density has a maximum there.", "The values leave out spin–orbit coupling."], "structure": {"cell": {"a": 4.717, "c": 10.539}, "sites": [["Ba", "2g", 0, 0.5, 0.2429], ["Pd", "1a", 0, 0, 0], ["Pt", "1c", 0.5, 0.5, 0.5], ["Pt", "1d", 0, 0, 0.5], ["Pt", "2g", 0, 0.5, 0.8757], ["Sb", "1b", 0.5, 0.5, 0], ["Sb", "2g", 0, 0.5, 0.625]], "relaxed_in": "r²SCAN", "starting_structure": "a calculated one from the Alexandria database"}, "values": {"mean_charges_e": {"Ba": 1.32, "Pd": -0.2, "Pt": -0.88, "Sb": 0.36}, "charges_of_unlike_sites_e": {"Pt1": -0.83, "Pt2": -0.84, "Pt3": -0.93, "Sb1": 0.26, "Sb2": 0.41}, "mean_basin_volumes_Å3": {"Ba": 24.7, "Pd": 19.7, "Pt": 24.6, "Sb": 22.3}}, "ground_state": {"method": "r²SCAN", "program": "our DFT code", "energy_above_hull_meV_per_atom": 32, "magnetic_order": "none"}, "run_times": {"this_property": ["Our DFT code, r²SCAN single point with Bader charges (10 atoms, 384 k-points): 45 s on 4 vCPUs (AMD EPYC)."]}}